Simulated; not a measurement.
{"formula": "Nd2MgIrO6", "space_group": "P2_1/c", "property": "electronic permittivity and Born charges", "method": {"name": "HSE06 perturbation theory, with the ions held, on the structure from r²SCAN, in its magnetic order", "program": "our DFT code", "known_error": "In our tests of HSE06 on 15 magnetic insulators, beside four in which it gave no value or didn't finish, the electronic permittivity was typically 6% from the measured one, and no crystal's mean error was much over 10%, except in two compounds of Eu, whose values were 20 and 51% too high, but no tested crystal had 4f in the core or had a moment on a 4d or 5d metal."}, "notes": ["The indices and the reflectance, at normal incidence, hold well below the gap and above the vibrations, and the polarisability is by Clausius and Mossotti's relation. A single permittivity is a mean over directions, and the single index and the reflectance follow from the mean electronic permittivity. The principal indices are listed lowest first, and the birefringence is their spread.", "Tensors have x along a and y in the plane of a and b, and a Born tensor is that of the atom at its site's listed position, with a row for each direction of the field. An element's sites are numbered in the structure's order.", "The structure's stability wasn't tested in HSE06.", "The values leave out spin–orbit coupling.", "The remaining notes are on the crystal's structure and ground state.", "Nd is calculated as trivalent, with its 4f electrons held in the core, so their moment and levels are left out. Its PAW file is pslibrary's, regenerated with an added f projector that was set by agreement with VASP.", "The ground state's values with spin–orbit coupling are our DFT code's without it, plus the changes that VASP finds in r²SCAN, since our DFT code can't add it with our PAW files that hold 4f electrons in the core.", "The magnetic orders were compared without spin–orbit coupling, which is strong on Ir, and can change which is lowest.", "r²SCAN can choose the wrong magnetic order, or give one to a crystal that really has none."], "caution": "Some of these results are doubtful; see the notes after them.", "structure": {"cell": {"a": 5.465, "b": 5.721, "c": 9.516, "beta": 125.29}, "sites": [["Nd", "4e", 0.2665, 0.0611, 0.7483], ["Mg", "2a", 0, 0, 0], ["Ir", "2d", 0.5, 0, 0.5], ["O", "4e", 0.1592, 0.0251, 0.2527], ["O", "4e", 0.2504, 0.7052, 0.0511], ["O", "4e", 0.3548, 0.2088, 0.0485]], "relaxed_in": "r²SCAN", "starting_structure": "a calculated one from the Materials Project"}, "values": {"electronic_permittivity": 4.8, "refractive_index": 2.19, "principal_refractive_indices": [2.152, 2.203, 2.219], "birefringence": 0.067, "reflectance_below_the_gap": 0.139, "electronic_polarisability_Å3_per_formula_unit": 16.2, "electronic_permittivity_tensor": [[4.64, 0, -0.04], [0, 4.85, 0], [-0.04, 0, 4.92]], "born_charges_e": [{"site": "Nd", "mean": 4.09, "tensor": [[4.19, -0.12, -0.25], [-0.31, 4.16, 0.22], [0.09, 0.43, 3.94]]}, {"site": "Mg", "mean": 2.55, "tensor": [[2.43, -0.13, 0.33], [0.3, 2.61, 0.05], [-0.25, 0.05, 2.62]]}, {"site": "Ir", "mean": 3.27, "tensor": [[2.63, -0.73, 0.42], [-1.0, 3.36, 0.22], [0.03, 0.24, 3.83]]}, {"site": "O1", "mean": -2.37, "tensor": [[-2.18, -0.17, -0.47], [-0.2, -1.94, 0.11], [-0.45, 0.2, -2.99]]}, {"site": "O2", "mean": -2.23, "tensor": [[-2.47, 0.3, 0.03], [0.16, -2.18, -0.07], [0.23, -0.1, -2.05]]}, {"site": "O3", "mean": -2.4, "tensor": [[-2.06, -0.57, 0.31], [-0.54, -3.02, 0.46], [0.24, 0.48, -2.11]]}]}, "ground_state": {"method": "r²SCAN", "program": "our DFT code", "energy_above_hull_meV_per_atom": 0, "magnetic_order_without_4f_moments": "antiferromagnetic", "kind_of_order_is_decided_in_this_method": false}, "notes_on_the_results": {"notes": ["Where the gap without exact exchange is narrow or closed, as it is here, HSE06's electronic permittivity can be far off.", "The remaining notes are on the crystal's structure and ground state.", "The magnetic order is undecided, since the lowest states are too close to rank with confidence.", "The gap depends on the order: in r²SCAN and on the same k-points, another state, with a net moment of 1.0 μB per formula unit, has a gap that is 0.16 eV narrower.", "The ground state's band edges weren't searched for again with spin–orbit coupling, so its gap with that may be too wide.", "Without a U, the gap in r²SCAN of a compound with moments on an open d shell can be several times too narrow.", "Spin–orbit coupling takes the ground state's largest spin moment from 0.45 to 0.27 μB, as VASP has it in r²SCAN."]}, "run_times": {"this_property": ["Our DFT code, HSE06 single point (40 atoms, 16 k-points, spin-polarised): 31 min on 16 vCPUs (Intel Xeon).", "Our DFT code, HSE06 DFPT permittivity and Born charges with their ground state (40 atoms, 16 k-points, spin-polarised): 2.0 h on 32 vCPUs (Intel Xeon).", "Together these used 72 vCPU-hours."]}}